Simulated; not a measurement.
{"formula": "Cu2ZnSnSe4", "space_group": "I-42m", "property": "relaxed structure and ground state", "method": {"name": "vdW-DF3-opt2", "program": "VASP 6.6.1", "in_general": "The crystal is relaxed with density functional theory in VASP, a plane-wave PAW code, using vdW-DF3-opt2, a nonlocal van der Waals functional, with spin. DFT starts from a learned potential's guess (PET-MAD or PET-OMat) where that lies near the starting structure, and from the starting structure too where the guess goes far. A few collinear magnetic orders are tried wherever a moment survives, and the relaxation keeps the starting symmetry unless such an order lowers it. All this is at 0 K, for perfectly ordered crystals, without zero-point energy, spin–orbit coupling or a Hubbard U. VASP gives the energies, forces and stresses, and our own optimiser moves the atoms and the cell, with the stress corrected for the finite cutoff."}, "structure": {"cell": {"a": 5.717, "c": 11.442}, "sites": [["Cu", "4d", 0, 0.5, 0.25], ["Zn", "2a", 0, 0, 0], ["Sn", "2b", 0, 0, 0.5], ["Se", "8i", 0.2398, 0.2398, 0.1354]], "relaxed_in": "vdW-DF3-opt2", "starting_structure": "a calculated one from the Materials Project", "before_relaxation": {"space_group": "I-42m", "cell": {"a": 5.758, "c": 11.521}, "sites": [["Cu", "4d", 0, 0.5, 0.25], ["Zn", "2a", 0, 0, 0], ["Sn", "2b", 0, 0, 0.5], ["Se", "8i", 0.2409, 0.2409, 0.1352]]}}, "values": {"volume_Å3_per_atom": 23.37, "density_g_per_cm3": 5.57, "formation_energy_eV_per_atom": -0.363, "band_gap_eV": 0.0, "magnetic_order": "none"}, "notes_on_the_results": {"notes": ["Relaxed Cu₂ZnSnSe₄: space group I-42m, 8 atoms in the primitive cell, 23.37 Å³ per atom, 5.57 g/cm³", "Neighbours: Cu has 4 Se at 2.41 Å [CuSe₄ tetrahedron, angles 107 to 114°]. Zn has 4 Se at 2.48 Å [ZnSe₄ tetrahedron, angles 103 to 113°]. Sn has 4 Se at 2.61 Å [SnSe₄ tetrahedron]. Se has 2 Cu at 2.41 Å, 1 Zn at 2.48 Å and 1 Sn at 2.61 Å.", "Formation energy: −0.363 eV per atom, from fcc Cu (space group Fm-3m), hcp Zn (space group P6_3/mmc), white Sn (space group I4_1/amd; vdW-DF3-opt2 puts this form 13 meV per atom lower than grey Sn) and trigonal Se (space group P3_121).", "Magnetism: no moments. No lower state came from starting with parallel spins.", "Band gap (vdW-DF3-opt2): none, as the valence and conduction bands overlap, by at least 0.09 eV. The density of states at the Fermi level, averaged over about 0.1 eV, is 0.05 per eV per atom."], "on_the_method": {"caveats": ["This is the stannite ordering. Neutron studies find the kesterite ordering, with Cu and Zn partly mixed."]}}, "run_times": {"this_calculation": ["VASP, vdW-DF3-opt2 single point, 4 runs (8 atoms): from 40 s (32 k-points, spin-polarised, light settings) to 55 s (245 k-points) on 16 vCPUs, summing to 3.2 min.", "The learned potential PET-OMat, finite-difference Hessian to precondition DFT's relaxation (8 atoms): 20 s on 4 vCPUs (AMD EPYC).", "VASP, vdW-DF3-opt2 relaxation (8 atoms, 147 k-points, 3 steps): 2.3 min on 16 vCPUs (AMD EPYC).", "VASP, vdW-DF3-opt2 single point with band energies (8 atoms, 245 k-points, bands at 247 k-points): 3.0 min on 16 vCPUs (Intel Xeon).", "Together these used 2.3 vCPU-hours."]}}